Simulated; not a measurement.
{"formula": "Li2CeSnCl8", "space_group": "P-1", "property": "refractive index and optical absorption", "method": {"name": "r²SCAN+rVV10 by independent particles, moved to HSE06's gap, without excitons, local fields, phonons or spin–orbit coupling", "program": "dft", "known_error": "In our tests on 54 crystals with direct gaps over 1.2 eV, it missed the refractive index measured below the gap by 3% on average, while Abbe numbers were about a quarter too high, and absorption near the edge was often only half the measured."}, "notes": ["The onsets share the error of HSE06's gap. In our three tests on gaps that end in an empty f level, HSE06 without spin–orbit coupling lay 0 to 1.1 eV above the measured optical gap.", "Coordinates of k are in the reciprocal axes of the conventional cell."], "caution": "Some of these results are doubtful; see the notes after them.", "values": {"refractive_index_at_long_wavelengths": 2.05, "electronic_permittivity": 4.22, "refractive_index_at_589_nm": 1.24, "refractive_index_at_589_nm_by_polarisation": {"at 3° from c": 0.19, "at 17° from a": 1.62, "at 34° from b": 1.91}, "birefringence_at_long_wavelengths": 0.449, "birefringence_at_589_nm": 1.713, "abbe_number": null, "onset_of_direct_absorption_at_1_per_μm_eV": 1.55, "onset_above_band_gap_eV": 0.24, "onset_of_direct_absorption_at_10_per_μm_eV": 1.66, "direct_absorption_at_589_nm_per_μm": 5.0, "efficiency_of_an_ideal_solar_cell_0.5_μm_thick_by_direct_absorption_percent": 17.5}, "structure": {"cell": {"a": 6.295, "b": 6.461, "c": 8.416, "alpha": 107.67, "beta": 90.14, "gamma": 101.54}, "sites": [["Li", "2i", 0.4539, 0.6454, 0.6739], ["Ce", "1a", 0, 0, 0], ["Sn", "1b", 0, 0, 0.5], ["Cl", "2i", 0.1134, 0.7684, 0.1829], ["Cl", "2i", 0.0996, 0.7425, 0.702], ["Cl", "2i", 0.3869, 0.2511, 0.0518], ["Cl", "2i", 0.4108, 0.2608, 0.5594]], "relaxed_in": "r²SCAN+rVV10", "starting_structure": "a calculated one from the Alexandria database"}, "ground_state": {"method": "r²SCAN+rVV10", "program": "dft", "energy_above_hull_meV_per_atom": 128, "magnetic_order": "none"}, "notes_on_the_results": {"notes": ["Every transition is moved up by 0.90 eV, which makes the least direct gap 1.39 eV, as in HSE06. The band gap in HSE06 is 1.31 eV, and without phonons nothing is absorbed between the two.", "The transition across r²SCAN+rVV10's least direct gap, at the zone-boundary point k = (0.5, 0, −0.5), is forbidden or nearly so: its Kane energy 2|p|²/m is under 0.01 eV. No transition at that point up to 3.0 eV higher has a mean Kane energy of 1 eV.", "The polarisations' onsets lie close together: their spread, from where one reaches 1 per μm to where all do, is 0.07 eV.", "Up to 8 eV, the mean ε₂, smoothed by 0.1 eV, has 5 peaks, of which the lowest in energy and the most prominent are 5.2 at 1.7 eV, 3.4 at 5.1 eV, 4.0 at 6.1 eV and 3.9 at 7.5 eV.", "Light of 589 nm lies above the direct gap, so the index there is the real part of a complex one, which we haven't tested and which can change fast with the wavelength. The mean index rises by 0.2330 from 656 to 486 nm, for an Abbe number of 1.0, which doesn't count, since the crystal absorbs at or near those wavelengths.", "The mean indices, the absorption, its onsets and the efficiency are from n and k averaged over the three principal polarisations, whose permittivities are the eigenvalues of the complex tensor. The electronic permittivity is the mean of those eigenvalues in the static limit, and so needn't be the mean index squared. At 589 nm the three polarisations have indices of 0.20, 1.62 and 1.91, and coefficients 4πk/λ of 13, 1.7 and 0.30 per μm. Where the polarisations differ much, a real film or powder can be far from their mean, depending on its grains' size and orientation. Strong transitions at lower photon energies push at least one polarisation's ε₁ near or below zero there. Local fields and those transitions' lifetimes would move and weaken that resonance, so the values at this wavelength are only rough.", "Sunlight (AM1.5G) offers 35.7 mA/cm² above the band gap of 1.31 eV, of which a film 500 nm thick on a mirror, with no reflection at its front, absorbs 19.1 by direct transitions. With only the radiative loss of a perfect absorber with that gap, a film's efficiency would be 17.5%. That is as uncertain as the absorption near the edge.", "The shift exceeds the gap that it corrects, so the strength of the absorption near the edge is uncertain. r²SCAN+rVV10 misplaces the f levels of Ce, so the transitions from or to them are unreliable.", "Spin–orbit coupling, which is left out, narrows the least direct gap by 0.14 eV, and may move the onsets by as much.", "The remaining notes are on the crystal's structure and ground state.", "In r²SCAN+rVV10, a gap as narrow as this crystal's is often half the real one, or less."]}, "run_times": {"this_property": ["HSE06 single point with band energies (12 atoms, 60 k-points, bands at 7 k-points): 2.9 min on 32 vCPUs (Intel Xeon).", "r²SCAN+rVV10 single point with independent-particle optics (12 atoms, 120 k-points, 60-point k-mesh for the optics, 114 bands, k·p interpolation between the k-points): 29 s on 16 vCPUs (Intel Xeon).", "r²SCAN+rVV10 single point with independent-particle optics (12 atoms, 120 k-points, 1 k-point for the optics, 28 empty bands): 58 s on 16 vCPUs (Intel Xeon).", "Together these used 1.9 vCPU-hours."]}}